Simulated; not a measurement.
{"title": "Next cycle's ligand exchange, on α-cristobalite SiO₂(101) with 4.9 single silanols per nm²: first GeCl₄ binds at O–H and loses Cl as HCl; then H₂O replaces the grafted group's Cl with OH, releasing HCl (three times); and in this step SiH(NMe₂)₃ binds at the grafted group's O–H and loses NMe₂ as HNMe₂", "sort": "next cycle's ligand exchange", "process": "Steps of this sort occur in a precursor's half-cycle of atomic layer deposition. These molecules and this surface are one of many combinations that were calculated for comparison, and need not be a working process.", "equation": "Ge–O–H* + SiH(NMe₂)₃ → Ge–O–SiH(NMe₂)₂* + HNMe₂", "notation": "A star marks what is bound to the surface. The atoms before a grafted atom count the surface's hydrogens that its ligands have taken, and it may be bonded to more. NMe₂ is dimethylamido.", "surface": "α-cristobalite SiO₂(101) with 4.9 single silanols per nm², carrying the product of O–H* + GeCl₄ → O–GeCl₃* + HCl, and then of O–GeCl₃* + H₂O → O–GeCl₂(OH)* + HCl, and then of O–GeCl₂(OH)* + H₂O → O–GeCl(OH)₂* + HCl, and then of O–GeCl(OH)₂* + H₂O → O–Ge(OH)₃* + HCl. Its Ge atom is bonded to one O of the face's own", "molecules": ["GeCl₄, germanium tetrachloride", "H₂O, water", "SiH(NMe₂)₃, tris(dimethylamino)silane (3DMAS)", "HNMe₂, dimethylamine"], "series": [{"series": "on α-cristobalite SiO₂(101) with 4.9 single silanols per nm²: first GeCl₄ binds at O–H and loses Cl as HCl; then H₂O replaces the grafted group's Cl with OH, releasing HCl (three times); and in this step a precursor of Si binds at the grafted group's O–H and loses NMe₂ as HNMe₂", "what_changes": "the rest of the precursor", "here": "SiH(NMe₂)₃"}, {"series": "on α-cristobalite SiO₂(101) with 4.9 single silanols per nm², at a grafted M–OH: SiH(NMe₂)₃ binds at O–H and loses NMe₂ as HNMe₂", "what_changes": "the hydroxide or amide that is grafted beneath", "here": "Ge(OH)₃"}], "method": {"slab": "The slab was cut from the bulk crystal, with two sheets of tetrahedra. Its lowest layers are held at the bulk's places, and their cut bonds are capped with H. Its top was annealed with the learned potential PET-MAD-S 1.6, and r²SCAN+rVV10 then chose among several forms. The cell has r²SCAN+rVV10's own lattice constants. For this record DFT relaxed all but the 40 held atoms of the slab's 118 (GeSi₃₂H₁₈O₆₇), in a periodic cell of 12.86 by 12.86 Å at 99° (1.63 nm²) that is 27.5 Å high. Any DFT that went into making the slab beforehand, as for its lattice constants, was done in our DFT code, another plane-wave PAW code.", "dft": "Plane-wave PAW DFT in VASP 6.6.1, with a cutoff of 500 eV, the Γ point alone, Gaussian smearing of 0.01 eV and a dipole correction. Each gas is one molecule in a box, at the same cutoff. The PAW datasets are VASP's C_GW_new, Ge_d, H_GW, N_GW_new, O_GW_new and Si, whose projectors are applied in real space on slabs. Structures were converged on r²SCAN+rVV10's own forces, to 0.03 eV/Å unless a doubt says otherwise, by our optimiser, in which a learned potential only chooses the next point. Each energy is then a single point from a fresh start, with its total moment held at a whole number. Where a closed shell on a slab had orbitals that polarise easily, or a narrow gap, a start with opposed moments was tried too, and a triplet if that won, if the gap was narrow or, in r²SCAN+rVV10, if one atom had filled and empty levels close together. A molecule with a small gap was tried at other total moments. Other methods began from r²SCAN+rVV10's moments, and on a slab kept an open shell's total. The lowest state is given, and that search can miss a lower one. The values in HSE06-D3(BJ), rev-vdW-DF2 and RPBE are such single points on r²SCAN+rVV10's structures, and not those methods' own minima or saddles. RPBE has no dispersion term, so can put a state that dispersion binds, as it does a large adsorbed molecule, far too high. Short launches in RPBE start each run, seed its spins, and print the charges of r²SCAN+rVV10's orbitals, which they then hold still. Their energies and forces, of which VASP can warn, aren't used.", "search": "Paths were searched with the potential PET-MAD (PET-MAD-S 1.6, learned from r²SCAN without spin), with D3(BJ) added. From 12 choices of reacting atoms it relaxed 224 poses with the bonds half made, tried to climb from 32 of them to saddles, and drove the bonds from 20 other starts, and found 30 paths, repeats included. The choices were of these sorts: at an OH bonded to one Ge, with that group's own hydrogen; at an OH bonded to one Ge, whose proton is passed on by an OH bonded to one Si; at an OH bonded to one Ge, whose proton is passed on by an OH bonded to one Ge. A second learned potential made 188 further searches for saddles and relaxed 200 poses of the adsorbed gas. The path that is given began as the second potential's proposal. 5 of the lowest paths were then tried in DFT. The record gives one that runs downhill from the gas if there is one, and otherwise the lowest, preferring those without side reactions. Each saddle has a negative curvature in DFT, and was followed down on both sides. A lower path, or another reaction altogether, may exist. Any barrier between the gas and the path's start wasn't searched for in DFT.", "clusters": "A value “on a cluster” is the slab's in HSE06-D3(BJ), plus the named method's less HSE06-D3(BJ)'s on C6H23GeN3OSi, which is cut from each structure around the reacting atoms, with H on its 3 cut bonds. A gas is its own cluster. Those runs are PySCF's, all-electron and scalar-relativistic (X2C), with density fitting and no counterpoise correction. The functionals are in x2c-TZVPPall with added diffuse functions, and the VV10 and rVV10 terms are evaluated on densities that were converged without them. Whatever the cluster leaves out, such as most of a molecule's binding by dispersion, stays the hybrid's. As a test of the cut, the change from r²SCAN+rVV10 to HSE06-D3(BJ) in the barrier differs by 0.05 eV between cluster and slab, or 8% of that value. In six other cases, ωB97M-V's values on a cluster lay a mean 0.07 eV (6%) from its values on the whole slab in our DFT code, mostly binding more, and 0.19 eV (25%) for one adsorption.", "zero_point_terms": "They are harmonic, from the vibrations of 16 atoms at and around the reacting bonds, with all the others held. Each is for r²SCAN+rVV10's own states, and needn't suit a method whose value is between others. None is given for a value whose free molecule isn't wholly among those atoms. DFT's are from central differences of 0.03 Å, which soften the turning of an X–H, so that a free H₂'s or HF's reads up to about 200i cm⁻¹. "}, "known_errors": ["This sort of step missed our check against measurements. Against 4 measured apparent activation energies, of silanes with silica's OH and of water with Al–CH₃, with zero-point terms added, r²SCAN+rVV10 was off by 0.27 eV on average (31% of their mean size), and too low in 2. On the same structures the error was 0.26 eV (30%) in HSE06-D3(BJ), 0.28 eV (33%) in rev-vdW-DF2, 0.48 eV (56%) in RPBE. Of 5 differences over 0.3 eV between those cases, r²SCAN+rVV10 had the right sign in 3, and was off by 0.45 eV (55%) on average. One reference was measured in supercritical CO₂, and one is our slope through two measured rates. No barrier of a metal precursor, or on a nitride, was checked. As a rough test of energies, one molecule's ligand exchanges in r²SCAN+rVV10 released this share of a whole cycle's measured heat, which includes the film's condensation: 72% for Al₂O₃. These checks, and any counts of repeated searches, are from calculations in our DFT code, another code. On our DFT code's structures for 81 cases, VASP's barriers and energies differed from that code's by a mean 0.016 eV in r²SCAN+rVV10 (1.4% of their mean size), by 0.009 eV or less in HSE06-D3(BJ) and RPBE (under 1%), and by 0.031 eV in rev-vdW-DF2 (3%). In the 38 quickest of 64 cases that were repeated whole, r²SCAN+rVV10's values differed by a median 0.013 eV (1%). But three of those searches ended with another path or site, and had values up to fourfold, or 1.5 eV, apart.", "In 97 random steps of this kind, searched with one potential, a second search with twice the tries found a path more than 0.1 eV lower, or one with no barrier, in 16, where barriers averaged 0.9 eV. Three slower ones hadn't ended, and neither search can find a mechanism that wasn't among its routes.", "In our DFT code, a finer k-mesh moved barriers and reaction energies by under 0.01 eV on average (under 1%), and by 0.17 eV at most.", "Energies are electronic ones, extrapolated to no smearing, with no zero-point, thermal or entropy terms and no spin–orbit coupling. They hold for this slab and coverage, and the slab's size wasn't varied for this case."], "doubts": ["Some of these results are doubtful; see the notes after them."], "reacting_bonds": {"site_and_mechanism": "at an OH bonded to one Ge, with that group's own hydrogen", "bonds_to_form": ["H114–N131", "Si119–O113"], "bonds_to_break": ["O113–H114"], "bonds_free_to_break_or_stay": ["Si119–N131"]}, "outcome": "Two saddles were found on the path.", "values": [{"quantity": "barrier", "definition": "The energy of saddle 2 less that of the adsorbed complex. It's the path's largest rise from a minimum to a later saddle. The path itself starts 0.43 eV above the latter, and no barrier between those two was calculated.", "eV": {"r²SCAN+rVV10": 0.66, "HSE06-D3(BJ)": 0.76, "rev-vdW-DF2": 0.65, "RPBE": 0.58, "ωB97M-V on a cluster": 0.7}, "agreement": "The slab's 3 methods with dispersion span 0.11 eV, or 17% of r²SCAN+rVV10's value.", "zero_point_term_to_add_eV": {"r²SCAN+rVV10": 0.06}}, {"quantity": "saddle's energy from the gas", "definition": "The energy of saddle 2 less that of the reactants apart. It's negative where the saddle lies below the gas's level.", "eV": {"r²SCAN+rVV10": -0.57, "HSE06-D3(BJ)": -0.43, "rev-vdW-DF2": -0.48, "RPBE": 0.84, "ωB97M-V on a cluster": -0.51}, "agreement": "The slab's 3 methods with dispersion agree on the sign, and span 0.14 eV, or 25% of r²SCAN+rVV10's value. RPBE, without dispersion, has the opposite sign to r²SCAN+rVV10."}, {"quantity": "reverse barrier", "definition": "The energy of saddle 2 less that of the path's end. It's the largest such rise on the way back from the path's end.", "eV": {"r²SCAN+rVV10": 1.04, "HSE06-D3(BJ)": 1.14, "rev-vdW-DF2": 0.98, "RPBE": 1.08, "ωB97M-V on a cluster": 1.09}, "agreement": "The slab's 3 methods with dispersion span 0.16 eV, or 15% of r²SCAN+rVV10's value.", "zero_point_term_to_add_eV": {"r²SCAN+rVV10": 0.07}}, {"quantity": "largest rise", "definition": "Each method's own largest rise from one state to a later one, between the reactants and the products, among the states that it calculated. In r²SCAN+rVV10 it's from the adsorbed complex to saddle 2.", "eV": {"r²SCAN+rVV10": 0.66, "HSE06-D3(BJ)": 0.76, "rev-vdW-DF2": 0.65, "RPBE": 0.84, "ωB97M-V on a cluster": 0.7}, "agreement": "The slab's 3 methods with dispersion span 0.11 eV, or 17% of r²SCAN+rVV10's value.", "zero_point_term_to_add_eV": {"r²SCAN+rVV10": 0.06}}, {"quantity": "adsorption energy", "definition": "The energy of the adsorbed complex less that of the reactants apart. It's negative where the gas binds, before it reacts. Only places near the reacting sites were searched.", "eV": {"r²SCAN+rVV10": -1.23, "HSE06-D3(BJ)": -1.18, "rev-vdW-DF2": -1.13, "RPBE": 0.26, "ωB97M-V on a cluster": -1.21}, "agreement": "The slab's 3 methods with dispersion agree on the sign, and span 0.10 eV, or 8% of r²SCAN+rVV10's value. RPBE, without dispersion, has the opposite sign to r²SCAN+rVV10."}, {"quantity": "reaction energy", "definition": "The energy of the products apart less that of the reactants apart. It's negative where the step releases energy. The surface after was relaxed from this path's end, and may not be in its lowest form.", "eV": {"r²SCAN+rVV10": -1.06, "HSE06-D3(BJ)": -1.06, "rev-vdW-DF2": -0.97, "RPBE": -0.51, "ωB97M-V on a cluster": -1.09}, "agreement": "The slab's 3 methods with dispersion agree on the sign, and span 0.09 eV, or 8% of r²SCAN+rVV10's value. RPBE, without dispersion, has the same sign as r²SCAN+rVV10."}, {"quantity": "reaction energy to the lowest product found", "definition": "The same equation's energy, to the lowest product of a separate search over sites and conformers, which a learned potential proposed and DFT relaxed. No path to that product was calculated. This case's series take this value. Its route or site, before it relaxed: at an OH bonded to one Ge, whose proton is passed on by an OH bonded to one Ge. In it O113 is bonded to H118 and Ge112; O117 is bonded to Si119 and Ge112; H118 is bonded to O113; Si119 is bonded to H120, O117, N131 and N140.", "eV": {"r²SCAN+rVV10": -1.19, "HSE06-D3(BJ)": -1.18, "rev-vdW-DF2": -1.1, "RPBE": -0.49}, "agreement": "The slab's 3 methods with dispersion agree on the sign, and span 0.09 eV, or 8% of r²SCAN+rVV10's value. RPBE, without dispersion, has the same sign as r²SCAN+rVV10."}, {"quantity": "reaction energy before anything leaves", "definition": "The energy of the path's end less that of the reactants apart.", "eV": {"r²SCAN+rVV10": -1.61, "HSE06-D3(BJ)": -1.57, "rev-vdW-DF2": -1.47, "RPBE": -0.24, "ωB97M-V on a cluster": -1.61}, "agreement": "The slab's 3 methods with dispersion agree on the sign, and span 0.14 eV, or 9% of r²SCAN+rVV10's value. RPBE, without dispersion, has the same sign as r²SCAN+rVV10."}, {"quantity": "desorption energy of what leaves", "definition": "The energy of the products apart less that of the path's end. It includes the surface's relaxation afterwards, and no barrier to it was searched for.", "eV": {"r²SCAN+rVV10": 0.55, "HSE06-D3(BJ)": 0.51, "rev-vdW-DF2": 0.5, "RPBE": -0.28, "ωB97M-V on a cluster": 0.52}, "agreement": "The slab's 3 methods with dispersion agree on the sign, and span 0.05 eV, or 9% of r²SCAN+rVV10's value. RPBE, without dispersion, has the opposite sign to r²SCAN+rVV10.", "zero_point_term_to_add_eV": {"r²SCAN+rVV10": -0.03}}], "notes": ["Where two minima follow each other on the path, the saddle between them wasn't located. They can differ in conformation or in bonding.", "No rate is given, since the barrier or the vibrations that were calculated don't support one.", "HSE06-D3(BJ)'s exact exchange is on VASP's coarser grid (PRECFOCK = Fast). "], "states": {"about": "All of these are r²SCAN+rVV10's, unless a key names another method. An atom's number is its place in the cell, and a bonded neighbour is any atom within about 1.3 times the sum of the covalent radii, which at a saddle can be a mere contact. Energies count from the surface before the step, with any arriving gas far away. An imaginary wavenumber is from DFT's curvature along a direction that the optimiser's model gave, so its size is roughly a lower limit. Stiff vibrations are the harmonic ones above 1300 cm⁻¹, of the atoms around the reacting bonds alone. A slab's gap and edges are those of the whole thin slab at its k-points, surface states and underside included, so they aren't the material's own. Where a molecule has no bound empty level, its LUMO is a state of its box. The dipole is the whole cell's, and is positive where its positive end is on top. Bader's charges are from VASP's smooth valence density, in basins that critic2 found, and in tests lay up to 0.23 e from those of our DFT code (about 6% of Si's, and 10% of H's). ", "in_order": [{"state": "the surface before the step", "is": "a minimum", "lengths_Å": {"O113–H114": 0.98}, "stiff_vibrations_per_cm": [3507], "bonded_neighbours_Å": {"O113": "H114 0.98, Ge112 1.77", "H114": "O113 0.98"}, "bader_charges_e": {"O113": -1.32, "H114": 0.7}, "gap_eV": {"r²SCAN+rVV10": 6.47, "HSE06-D3(BJ)": 7.57}, "band_edges_from_the_vacuum_eV": {"r²SCAN+rVV10": {"highest_filled": -8.07, "lowest_empty": -1.61}, "HSE06-D3(BJ)": {"highest_filled": -9.0, "lowest_empty": -1.44}}, "dipole_e_Å": 0.05}, {"state": "the arriving gas", "is": "a molecule of SiC₆H₁₉N₃", "lengths_Å": {"Si119–N131": 1.72}, "bonded_neighbours_Å": {"Si119": "H120 1.49, N122 1.71, N140 1.72, N131 1.72", "N131": "C132 1.45, C130 1.45, Si119 1.72"}, "bader_charges_e": {"Si119": 2.98, "N131": -1.56}, "homo_lumo_gap_eV": {"r²SCAN+rVV10": 4.68, "HSE06-D3(BJ)": 5.06}}, {"state": "the adsorbed complex", "is": "a minimum off the path, the lowest that was found with the gas whole, which may lie at another site", "energy_eV": -1.23, "lengths_Å": {"Si119–N131": 1.76, "N131–H110": 1.69, "N140–H116": 1.77}, "bonded_neighbours_Å": {"H110": "O107 1.01", "H116": "O115 1.00", "Si119": "H120 1.48, N122 1.70, N140 1.74, N131 1.76", "N131": "C130 1.47, C132 1.47, Si119 1.76", "N140": "C139 1.46, C141 1.46, Si119 1.74"}, "bader_charges_e": {"H110": 0.67, "H116": 0.67, "Si119": 2.96, "N131": -1.49, "N140": -1.53, "sum over the atoms from the gas": 0.15}, "gap_eV": {"r²SCAN+rVV10": 4.19, "HSE06-D3(BJ)": 5.08}, "dipole_e_Å": 0.26}, {"state": "the path's start", "is": "a minimum", "energy_eV": -0.8, "lengths_Å": {"H114–N131": 1.54, "Si119–O113": 3.58, "O113–H114": 1.06, "Si119–N131": 1.78}}, {"state": "saddle 1", "is": "a saddle", "energy_eV": -0.78, "lengths_Å": {"H114–N131": 1.26, "Si119–O113": 3.54, "O113–H114": 1.23, "Si119–N131": 1.81}, "angles_deg": {"O113–H114–N131": 178, "Si119–N131–H114": 109, "H114–O113–Si119": 29, "N131–Si119–O113": 42}, "imaginary_wavenumber_per_cm": 356, "bonded_neighbours_Å": {"O113": "H114 1.23, Ge112 1.74", "H114": "O113 1.23, N131 1.26", "Si119": "H120 1.48, N122 1.69, N140 1.70, N131 1.81", "N131": "H114 1.26, C132 1.48, C130 1.48, Si119 1.81"}, "bader_charges_e": {"O113": -1.27, "H114": 0.57, "Si119": 2.96, "N131": -1.46}, "gap_eV": {"r²SCAN+rVV10": 4.44, "HSE06-D3(BJ)": 5.14}, "dipole_e_Å": 0.92}, {"state": "intermediate 1", "is": "a minimum", "energy_eV": -0.79, "lengths_Å": {"H114–N131": 1.14, "Si119–O113": 3.58, "O113–H114": 1.41, "Si119–N131": 1.83}}, {"state": "intermediate 2", "is": "a minimum", "energy_eV": -0.71, "lengths_Å": {"H114–N131": 1.05, "Si119–O113": 2.96, "O113–H114": 2.52, "Si119–N131": 1.87}}, {"state": "saddle 2", "is": "a saddle", "energy_eV": -0.57, "lengths_Å": {"H114–N131": 1.03, "Si119–O113": 2.12, "O113–H114": 2.28, "Si119–N131": 1.92}, "angles_deg": {"O113–H114–N131": 97, "Si119–N131–H114": 109, "H114–O113–Si119": 67, "N131–Si119–O113": 81}, "bonded_neighbours_Å": {"O113": "Ge112 1.74, Si119 2.12", "H114": "N131 1.03", "Si119": "H120 1.48, N122 1.71, N140 1.75, N131 1.92, O113 2.12", "N131": "H114 1.03, C132 1.48, C130 1.49, Si119 1.92"}, "bader_charges_e": {"O113": -1.33, "H114": 0.52, "Si119": 2.96, "N131": -1.38}, "gap_eV": {"r²SCAN+rVV10": 4.11, "HSE06-D3(BJ)": 4.85}, "dipole_e_Å": 0.64}, {"state": "the path's end", "is": "a minimum", "energy_eV": -1.61, "lengths_Å": {"H114–N131": 1.02, "Si119–O113": 1.65, "O113–H114": 4.01, "Si119–N131": 4.65}, "bonded_neighbours_Å": {"O113": "Si119 1.65, Ge112 1.77", "H114": "N131 1.02", "Si119": "H120 1.49, O113 1.65, N140 1.69, N122 1.75", "N131": "H114 1.02, C132 1.45, C130 1.46"}, "bader_charges_e": {"O113": -1.46, "H114": 0.43, "Si119": 2.99, "N131": -1.17}, "gap_eV": {"r²SCAN+rVV10": 3.49, "HSE06-D3(BJ)": 4.43}, "dipole_e_Å": 0.25}, {"state": "the surface after the step", "is": "a minimum", "lengths_Å": {"Si119–O113": 1.65}, "stiff_vibrations_per_cm": [2203], "bonded_neighbours_Å": {"O113": "Si119 1.65, Ge112 1.76", "Si119": "H120 1.48, O113 1.65, N140 1.69, N122 1.74"}, "bader_charges_e": {"O113": -1.46, "Si119": 2.99}, "gap_eV": {"r²SCAN+rVV10": 4.18, "HSE06-D3(BJ)": 5.05}, "band_edges_from_the_vacuum_eV": {"r²SCAN+rVV10": {"highest_filled": -5.53, "lowest_empty": -1.35}, "HSE06-D3(BJ)": {"highest_filled": -6.21, "lowest_empty": -1.17}}, "dipole_e_Å": 0.36}, {"state": "the leaving gas", "is": "a molecule of C₂H₇N", "lengths_Å": {"H114–N131": 1.01}, "bonded_neighbours_Å": {"H114": "N131 1.01", "N131": "H114 1.01, C130 1.45, C132 1.45"}, "bader_charges_e": {"H114": 0.4, "N131": -1.14}, "homo_lumo_gap_eV": {"r²SCAN+rVV10": 5.13, "HSE06-D3(BJ)": 5.61}}]}, "structures": {"about": "Positions in Å of the reacting groups and the atoms that hold them, with the vacuum along +z. The slab is periodic in its plane, so two bonded atoms may be printed a cell apart. The minima and saddles are r²SCAN+rVV10's.", "the path's start": "Ge112 1.02 11.88 15.40; O113 2.56 12.75 15.46; H114 2.78 13.20 16.39; Si119 3.01 15.64 17.52; H120 1.57 15.84 17.20; C121 4.79 15.21 15.36; N122 4.17 16.07 16.36; C123 4.39 17.48 16.07; H124 4.40 15.40 14.36; H125 4.63 14.15 15.58; H126 5.88 15.38 15.33; H127 3.90 18.10 16.82; H128 3.99 17.75 15.08; H129 5.46 17.71 16.07; C130 2.03 13.36 18.58; N131 3.11 13.88 17.73; C132 4.41 13.36 18.20; H133 1.06 13.70 18.21; H134 2.14 13.68 19.63; H135 2.03 12.26 18.55; H136 4.56 13.58 19.27; H137 5.23 13.81 17.64; H138 4.44 12.28 18.06; C139 2.21 17.03 19.79; N140 3.28 16.56 18.93; C141 4.60 16.89 19.43; H142 1.24 16.80 19.35; H143 2.27 18.12 19.93; H144 2.25 16.57 20.79; H145 4.79 16.43 20.41; H146 5.36 16.54 18.72; H147 4.72 17.98 19.54", "saddle 1": "Ge112 1.07 11.90 15.37; O113 2.55 12.82 15.42; H114 2.84 13.34 16.50; Si119 3.04 15.68 17.44; H120 1.62 15.91 17.10; C121 4.86 15.23 15.31; N122 4.25 16.09 16.32; C123 4.52 17.50 16.08; H124 4.50 15.48 14.31; H125 4.64 14.18 15.49; H126 5.95 15.36 15.32; H127 4.04 18.12 16.84; H128 4.14 17.82 15.10; H129 5.60 17.69 16.10; C130 1.99 13.41 18.47; N131 3.10 13.88 17.61; C132 4.38 13.34 18.10; H133 1.03 13.76 18.07; H134 2.10 13.79 19.49; H135 1.98 12.32 18.49; H136 4.53 13.61 19.16; H137 5.21 13.74 17.52; H138 4.37 12.25 18.01; C139 2.22 16.97 19.75; N140 3.30 16.50 18.91; C141 4.62 16.79 19.43; H142 1.26 16.76 19.29; H143 2.29 18.06 19.91; H144 2.25 16.49 20.74; H145 4.78 16.31 20.41; H146 5.39 16.44 18.74; H147 4.76 17.88 19.57", "saddle 2": "Ge112 1.19 11.96 15.38; O113 2.67 12.87 15.44; H114 4.73 12.20 16.19; Si119 3.20 13.76 17.29; H120 1.86 13.20 17.59; C121 4.62 15.08 15.26; N122 3.78 15.12 16.44; C123 3.30 16.46 16.73; H124 4.07 15.31 14.33; H125 5.09 14.11 15.13; H126 5.42 15.83 15.34; H127 2.66 16.45 17.62; H128 2.71 16.86 15.89; H129 4.14 17.15 16.91; C130 4.15 11.21 17.88; N131 4.59 12.45 17.18; C132 5.90 12.90 17.70; H133 3.21 10.86 17.45; H134 4.01 11.44 18.93; H135 4.93 10.44 17.77; H136 5.81 13.09 18.76; H137 6.19 13.82 17.19; H138 6.64 12.12 17.51; C139 2.53 13.86 20.02; N140 3.41 14.28 18.95; C141 4.40 15.22 19.43; H142 1.76 13.19 19.64; H143 2.04 14.72 20.50; H144 3.08 13.32 20.82; H145 5.03 14.78 20.23; H146 5.05 15.54 18.62; H147 3.93 16.11 19.86", "the path's end": "Ge112 0.92 11.80 15.40; O113 2.52 12.40 15.85; H114 6.52 12.70 15.77; Si119 2.97 13.53 16.95; H120 1.81 13.78 17.85; C121 4.49 15.26 15.43; N122 3.22 15.06 16.15; C123 2.76 16.31 16.77; H124 4.34 15.95 14.60; H125 4.86 14.31 15.04; H126 5.26 15.68 16.09; H127 1.82 16.14 17.30; H128 2.59 17.06 16.00; H129 3.50 16.70 17.48; C130 8.27 11.75 15.42; N131 7.47 12.74 16.13; C132 8.00 14.08 15.96; H133 7.81 10.76 15.52; H134 9.27 11.70 15.87; H135 8.40 11.97 14.35; H136 9.01 14.13 16.37; H137 7.38 14.80 16.52; H138 8.06 14.42 14.91; C139 4.69 11.53 17.85; N140 4.40 12.95 17.64; C141 5.21 13.81 18.50; H142 4.11 10.92 17.16; H143 4.45 11.22 18.88; H144 5.75 11.35 17.67; H145 6.27 13.63 18.30; H146 4.99 14.86 18.30; H147 5.02 13.62 19.56"}, "notes_on_the_results": {"doubts": ["The path's start lies 0.43 eV above the adsorbed complex. No path up to it was converged, so a higher saddle may lie there. Or a much easier way may start from that complex.", "Another proposed path, which might be lower, came to nothing in DFT. What stays took another site."]}, "run_times": ["search for the lowest product with the learned potential PET-MAD and D3(BJ), 5 runs (117 to 147 atoms): 473 to 731 s each on 16 vCPUs (AMD EPYC, Intel Xeon).", "first guesses at the step's saddles with the learned potential PET-MAD and D3(BJ), 5 runs (117 to 147 atoms): 321 to 1,075 s each on 16 vCPUs (AMD EPYC, Intel Xeon).", "relaxations with a learned potential, and not DFT, 6 runs (115 to 147 atoms): 29 to 75 s each on one shared H100.", "checks of the proposed structures with the learned potential PET-MAD and D3(BJ), 6 runs (117 to 147 atoms): 31 to 374 s each on 8 vCPUs (AMD EPYC, Intel Xeon).", "search for the step's paths with the learned potential PET-MAD and D3(BJ) (147 atoms): 9,768 s on 16 vCPUs (AMD EPYC).", "searches for saddles and their ends with a learned potential, and not DFT, 3 runs (147 atoms): 73 to 326 s each on one shared H100.", "single points of a molecule or a capped cluster in HSE06-D3(BJ), ωB97M-V, r²SCAN+rVV10, in a triple-zeta basis, in PySCF, 4 runs (6 to 29 atoms): 18 to 279 s each on 8 vCPUs (AMD EPYC).", "single points of a molecule or a capped cluster in HSE06-D3(BJ), ωB97M-V, r²SCAN+rVV10, in a triple-zeta basis, in PySCF, 4 runs (35 atoms): 289 to 324 s each on 16 vCPUs (AMD EPYC, Intel Xeon)."]}